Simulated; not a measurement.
{"formula": "Sr2LaTa3O11", "space_group": "Immm", "property": "effective masses", "method": {"name": "r²SCAN without spin–orbit coupling or phonons, as the bare bands' conductivity masses, averaged over each edge's carriers at 300 K", "program": "The DFT code and BoltzTraP2 26.3.1", "known_error": "In our tests against HSE06 with spin–orbit coupling, r²SCAN's mean masses were 8% off for the electrons of 12 semiconductors and 13% off for the holes of nine, which were mostly too light."}, "notes": ["A carrier's mass is the harmonic mean over directions.", "The distance to the next band is the least at one k-point, among the states within 0.1 eV of the edge.", "Spin–orbit coupling on its heavy atoms can change the masses markedly.", "Coordinates of k are in the reciprocal axes of the conventional cell.", "The remaining notes are on the crystal's structure and ground state.", "In a wide-gap oxide of Ti, V, Nb, Ta, Mo or W, the gap in r²SCAN is typically 0 to 15% below the measured edge of absorption, by our tests."], "values": {"electron_mass_mₑ": 1.6, "electron_masses_by_direction_mₑ": {"along a": 0.69, "along b": 3.2, "along c": 5.7}, "electron_density_of_states_mass_mₑ": 2.0, "effective_density_of_conduction_states_at_300_K_per_cm3": 7.2e+19, "conduction_bottom_at": "Γ", "distance_to_the_next_conduction_band_eV": 0.0, "hole_mass_mₑ": 2.3, "hole_masses_by_direction_mₑ": {"along b": 1.2, "along c": 2.2, "along a": 20}, "hole_density_of_states_mass_mₑ": 3.3, "effective_density_of_valence_states_at_300_K_per_cm3": 1.5e+20, "valence_top_at": "zone-boundary point k = (0, 0, 1)", "distance_to_the_next_valence_band_eV": 0.15}, "structure": {"cell": {"a": 3.956, "b": 5.705, "c": 21.595}, "sites": [["Sr", "4i", 0, 0, 0.2962], ["La", "2b", 0, 0.5, 0.5], ["Ta", "2d", 0.5, 0, 0.5], ["Ta", "4i", 0, 0, 0.1356], ["O", "2c", 0.5, 0.5, 0], ["O", "4j", 0.5, 0, 0.1207], ["O", "8l", 0, 0.2366, 0.0596], ["O", "8l", 0, 0.2377, 0.1948]], "relaxed_in": "r²SCAN", "starting_structure": "a calculated one from the Materials Project"}, "ground_state": {"method": "r²SCAN", "program": "dft", "energy_above_hull_meV_per_atom": 23, "magnetic_order": "none"}, "run_times": {"this_property": ["r²SCAN single point with band energies, 5 runs (17 atoms, 40 k-points): from 4 s (bands at 59 k-points) to 19 s (bands at 242 k-points) on 16 vCPUs (AMD EPYC), summing to 67 s.", "BoltzTraP2, band interpolation and Boltzmann transport (17 atoms, 7 bands, 417 irreducible k-points): 7 s on 4 vCPUs (AMD EPYC).", "Together these used 18 vCPU-minutes."]}}